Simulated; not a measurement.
{"formula": "Sc4SeS5", "space_group": "C2/m", "property": "point defect", "of": {"defect": "Zr on Sc's site", "site": ["Sc", "4i", 0.1809, 0, 0.1175]}, "method": {"name": "r²SCAN supercell at one k-point, searched from several starting structures in PBEsol, corrected for its size, and set against HSE06's band edges", "program": "VASP 6.6.1, with our DFT code for the band edges and the permittivity, and pydefect 0.10.1 for the correction"}, "notes": ["Only the nearest neighbours are listed, so longer bonds may be left out."], "caution": "Some of these results are doubtful; see the notes after them.", "values": {"host_band_gap_eV": 0.99, "stable_charges": [1, 0], "transition_levels": [{"charges": "+1/0", "above_valence_band_eV": 0.97, "below_conduction_band_eV": 0.02, "kind": "shallow donor"}], "formation_energy_with_fermi_level_at_valence_band_top_eV": {"+1": -1.72, "0": -0.74}, "formation_energy_with_fermi_level_in_mid_gap_eV": -1.22, "growth_for_these_energies": {"favours_the_defect": "most", "chemical_potentials_from_elements_at_0_K_eV": {"Zr": -1.82, "Sc": -2.65}, "in_equilibrium_with": ["the phases into which the crystal would decompose, in its place", "solid Sc₂S₃ from the Materials Project", "solid Zr₂S₃ (structure by analogy)"]}}, "structure": {"cell": {"a": 16.132, "b": 3.732, "c": 7.65, "beta": 105.49}, "sites": [["Sc", "4i", 0.1809, 0, 0.1175], ["Sc", "4i", 0.495, 0, 0.7297], ["Se", "2a", 0, 0, 0], ["S", "2c", 0, 0, 0.5], ["S", "4i", 0.3386, 0, 0.1343], ["S", "4i", 0.3379, 0, 0.674]], "relaxed_in": "r²SCAN", "starting_structure": "a calculated one from the Alexandria database"}, "ground_state": {"method": "r²SCAN", "program": "our DFT code", "energy_above_hull_meV_per_atom": 95, "magnetic_order": "none"}, "notes_on_the_results": {"notes": ["Its formation energy is below zero at every Fermi level, so either the crystal takes up this defect in bulk, or a competing phase that would limit it isn't listed.", "Charges from +1 to −1 were calculated, in a supercell of 50 atoms whose images lie 9.8 Å apart. There, at one mean-value k-point, away from Γ, VASP relaxed eleven defect structures with PBEsol, and then, with r²SCAN, the best at each charge that the defect held. A relaxation stops, often at its first step in the second functional, once it is predicted to gain under 4 meV more in the first or 8 meV in the second, and that gain is counted. One that runs out of steps may have up to 50 meV left. The size correction (after Kumagai and Oba) uses a static permittivity of 14 to 21 by axis, from our DFT code's perturbation theory with r²SCAN. That functional gives this crystal a direct gap of only 0.44 eV, so the permittivity is a rough one, from a coarse k-mesh that avoids the points of high symmetry. Of two sites it is on the one that is lowest at a charge of +1, by 0.53 eV in PBEsol. Its other charges were started only there, and on another site its levels may differ.", "Aligned by the mean electrostatic potential, HSE06's valence-band top lies 0.28 eV below r²SCAN's, and its conduction-band bottom 0.27 eV above r²SCAN's, whose gap is 0.45 eV with the supercell's settings. Unless it is said below, a deep level stays put while those edges move, so its depth changes by that edge's shift.", "The level (+1/0) is shallow: no deeper state of its electron was found by a search that began in PBEsol, and a hydrogen-like model with a calculated band mass of 0.44 free-electron masses binds it by roughly 0.018 eV.", "At a charge of +1, it has 5 S at 2.46 to 2.64 Å and 1 Se at 2.86 Å, where Sc had 5 S at 2.51 to 2.64 Å and 1 Se at 2.82 Å.", "These energies put the crystal 95 meV per atom above its competing phases of other formulas, so it is taken as level with them, which narrows the chemical potentials' range or fixes them.", "Where Zr has a partly filled d or f shell, its levels are less sure, since r²SCAN misplaces such a shell. At a charge of −1 the extra electrons spread widely from each of the search's usual starting structures that settled in PBEsol, whose conduction band lies too low. So four distorted starting structures were relaxed again at a k-point where that band lies 0.26 eV higher. None gave a settled structure with those electrons localised in the gap. A DX centre isn't ruled out.", "No growth is in equilibrium with so unstable a crystal. Its own atoms' chemical potentials are on average 0.10 eV higher than those that are used, and one element's may be many times that, which would shift the formation energies, but not the levels.", "The remaining notes are on the crystal's structure and ground state.", "In r²SCAN, a gap as narrow as this crystal's is often half the real one, or less."], "on_the_method": {"known_error": "Twenty donors' levels were 0.15 eV from measured ones on average, but the seven deeper than 0.1 eV were 0.4 off and the worst 1.4; formation energies were 0.5 eV off for Schottky and Frenkel pairs, nearly all in halides, and a like calculation of neutral oxygen vacancies was 0.8 eV off."}}, "run_times": {"this_property": ["Our DFT code, r²SCAN single point (10 atoms, 36 k-points): 7 s on 4 vCPUs (AMD EPYC).", "Our DFT code, HSE06 single point with band energies (10 atoms, 80 k-points, bands at 2 k-points): 2.3 min on 16 vCPUs (AMD EPYC).", "Our DFT code, r²SCAN single point with band energies (10 atoms, 96 k-points, bands at 4 k-points): 12 s on 4 vCPUs (AMD EPYC).", "Our DFT code, r²SCAN DFPT permittivity and Born charges with their ground state (10 atoms, 36 k-points): 82 s on 16 vCPUs (AMD EPYC).", "Our DFT code, r²SCAN DFPT Γ-point phonons with their ground state (10 atoms, 36 k-points): 5.0 min on 16 vCPUs (AMD EPYC).", "pydefect, finite-size charge corrections, 11 runs: 2 to 3 s each on 4 vCPUs (AMD EPYC), summing to 26 s.", "Its runs, timed or not, include those on the perfect crystal, and any on an element, but not those behind its hull of competing phases."]}}